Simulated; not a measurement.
{"film": "amorphous As₂Se₃", "gas": "H₂", "method": "Plane-wave PAW DFT in VASP 6.6.1, at Γ, in fixed periodic cells with one neutral molecule or atom of the gas. The learned potential PET-MAD-S 1.6, with D3, proposed the sites and paths, and chose the optimiser's steps. Any structure here was then relaxed on r²SCAN+rVV10's own forces, with a cutoff of 400 eV and VASP's standard PAW datasets for most non-metals. Those settings also gave the vibrations, and leave multiple bonds such as N₂'s about 1% too long. Energies are single points at those structures, with more accurate datasets and a cutoff of 600 eV, in r²SCAN+rVV10, rev-vdW-DF2, PBE0-D3(BJ) and r²SCAN. The last lacks long-range dispersion, and any of them may prefer another site or path than the first's. Spin is assumed to be absent. Energies have no zero-point or thermal term, unless they say so.", "cells": "The film is modelled by 6 periodic cells, with no surface, which were chosen from 10 for a low energy and a wide gap. First a learned NEP potential quenched them from the melt at a median of about 0.5 K/ps under 0.3 GPa, and the learned PET-MAD-S 1.6 annealed those. r²SCAN, in an earlier build of our DFT code, then aged each by keeping whichever of over 100 local disturbances lowered it, and r²SCAN+rVV10 relaxed it to zero stress. This case tried 5 of them, with their atoms relaxed again in VASP.", "check_against_measurements": "This case has no verdict of its own. r²SCAN+rVV10's medians, with zero-point energy, were compared with measurements by marks that were set beforehand. Plain, melt-quenched amorphous SiO₂ passes, against silica glass. For He, Ne, H₂, O₂, Ar and N₂ the barriers to diffusion are off by 0.11 eV (14%) on average, and the permeabilities, at 200 to 1,000 °C, by a factor of 5. With Kr too, the permeabilities' activation energies are off by 0.16 eV (19%). Ar's barriers are too high, and O₂'s and N₂'s too low. SiO₂ of ordinary density that was built by bond switching is too open: its permeabilities are about 30 times too high, and their activation energies just miss their mark of 25%. A looser set of four barriers to diffusion, whose real films may differ from these cells, is off by 44%, and misses its mark of 35%. He's in amorphous ZrSiO₄ is within 1%, and water's is too low by under 10% in SiO₂ and by about a quarter in porous SiCOH, but H₂'s in hydrogenated carbon is six times too high. Against membranes that probably have pores or defects, with no mark, the activation energies of He and H₂ in SiC:H are six to eight times too high, and in the most methylated SiCOH, He's is about 20% too high and CO₂'s a third of the measured one. So a deposited film may pass a gas far more easily than these cells do.", "known_errors": "These are of the barrier to permeation in r²SCAN+rVV10, with percentages of the values' mean size. A case's cells scatter by 0.42 eV (37%) on average, as a standard deviation, so a median of five is itself rough. In cells of 22 films, nearly all of light elements, eight k-points or single points in a second code (our DFT code) each moved it by under 0.01 eV (under 1%) on average. Relaxing at the final settings moved it by 0.02 eV (1%), mostly through one cell that fell by a fifth. In the learned potential, eight copies of the cell with one molecule lowered it by 0.04 eV (3%) on average, and by up to 0.12 eV, in the 20 that converged. A harder search from another seed gave the same value, to 0.03 eV, in 24 of 28 cells, a lower one in two, a higher one in one, and no path in one. ", "film_alone": {"atoms_in_a_cell": {"As": 42, "Se": 63}, "density_g_per_cm3": 4.41, "median_gap_at_Γ_eV": {"r²SCAN+rVV10": 1.4, "rev-vdW-DF2": 1.16, "PBE0-D3(BJ)": 2.58, "r²SCAN": 1.42}}, "definitions": "A cell's path is the lowest that was found on which the gas can go on without end, in any one direction, through the periodic film. A window is a narrow place between two voids, and a top is a maximum of the energy along a path. The barrier to permeation is the highest top's energy minus the free gas's, and is negative where the whole path lies below that. The barrier to diffusion is that top's energy minus the cell's lowest site's, for a gas that has come to equilibrium among the sites. The gas has to stay whole, with no new covalent bond, though it may bind to a metal's ion, and H₂O, NH₃, HF and H₂ to any cation. Nothing here includes pinholes, cracks, grain boundaries, pores wider than a cell or transport after a reaction, any of which can carry far more in a real film. The potential searched the windows, dropping any hop in which the gas reacts, and it alone shows that a path joins up. DFT converged those of its tops that could be the highest, and their rivals, and then relaxed to both sides of the highest. A ring is a loop of the film's bonds at that top. The gas is followed in straight lines from the top to the minima on both sides, and may cross the smallest ring well before or after the top, which counts only if that ring is still whole. A larger ring is also named if one was found around the gas at the top. A top's lowest vibration is taken for the one along the path, and is left out. The gas's vibrations are harmonic, with the film held. One whose force constant is negative or under 0.05 eV/Å² is listed as soft, and is raised to that wherever it's used. The film's strain energy is that of its atoms as they stand, with the gas taken away, minus the relaxed film's. Two of the film's atoms count as bonded up to 0.33 Å beyond their covalent radii's sum, but not a metal to a metal, Si or Ge, nor two cations that only share an edge. A bond is listed as broken or made only if their distance also changes by more than 0.5 Å.", "cells_with_a_value": 5, "doubts": ["Some of these results are doubtful; see the notes after them."], "median_barrier_to_permeation_eV": {"r²SCAN+rVV10": 0.52, "rev-vdW-DF2": 0.45, "PBE0-D3(BJ)": 0.39, "r²SCAN": 0.61}, "methods_with_dispersion_agree_on_that": {"on_the_sign": true, "spread_eV": 0.13, "as_a_percent_of_r²SCAN+rVV10's": 25}, "median_barrier_to_diffusion_eV": {"r²SCAN+rVV10": 0.59, "rev-vdW-DF2": 0.53, "PBE0-D3(BJ)": 0.53, "r²SCAN": 0.58}, "r²SCAN+rVV10's_medians_with_the_gas's_zero-point_energy_eV": {"permeation": 0.61, "diffusion": 0.62}, "rough_permeability": {"about": "By transition-state theory at each cell's highest top alone: (kT/h) × (q_top/q_gas) × exp(−E/kT) × L²/(3V) ÷ RT. E is the barrier to permeation with no zero-point energy, L the path's repeat and V the cell's volume. q_top is the partition function of the gas's vibrations there, less the lowest, and q_gas the free ideal gas's in a unit volume, both from the bottoms of their wells. Every method takes r²SCAN+rVV10's vibrations. For a dilute gas, the flux through a film is this times the difference in pressure, divided by the thickness. It leaves out other paths and tops, tunnelling, the film's own motion and any change in the film on heating. It's therefore uncertain by a power of ten at best, and by many where the barrier is high, the film is cold or the cells differ.", "median_log10_of_mol_per_m_s_Pa": {"25 °C": {"r²SCAN+rVV10": -22.8, "rev-vdW-DF2": -21.7, "PBE0-D3(BJ)": -20.7, "r²SCAN": -24.5}, "200 °C": {"r²SCAN+rVV10": -19.0, "rev-vdW-DF2": -18.4, "PBE0-D3(BJ)": -17.7, "r²SCAN": -20.1}, "400 °C": {"r²SCAN+rVV10": -17.1, "rev-vdW-DF2": -16.8, "PBE0-D3(BJ)": -16.1, "r²SCAN": -17.8}}, "r²SCAN+rVV10's_in_each_cell": {"25 °C": [-23.0, -22.8, -23.4, -21.8, -18.7], "200 °C": [-19.3, -19.0, -19.5, -18.5, -16.5], "400 °C": [-17.4, -17.1, -17.5, -16.8, -15.4]}}, "by_cell": {"cell 1": {"search": "The potential tried 95 windows and relaxed 122 hops among 89 sites, in 71,348 force calls. The path repeats after 14.0 Å. DFT was run at 5 of its 8 tops, and at 11 of rival paths.", "highest_top": {"energy_above_the_free_gas_eV": {"r²SCAN+rVV10": 0.52, "rev-vdW-DF2": 0.53, "PBE0-D3(BJ)": 0.4, "r²SCAN": 0.61}, "r²SCAN+rVV10": {"it_is": "a converged saddle", "zero-point_energy_above_the_free_gas's_eV": 0.09, "gas's_wavenumbers_per_cm": [230, 330, 540, 590, 4240], "gas's_bonds_Å": [0.749], "nearest_contacts_Å": "H···Se 2.45, H···Se 2.53, H···Se 2.58, H···Se 2.65, H···As 2.86, H···As 3.21", "gas's_Bader_charge": -0.04, "from_its_centre_to_the_untouched_film's_nearest_atom_Å": 2.31, "film's_largest_move_Å": "Se 0.45", "film's_strain_energy_eV": 0.19, "film's_bonds_changed": "none", "gas's_atoms_from_its_centre_Å": "H 0.15 0.31 -0.15; H -0.15 -0.31 0.15", "film's_atoms_within_4_Å_of_that_centre": "Se -2.42 -0.46 1.07; Se 1.35 -2.33 -0.03; Se 2.36 0.84 -1.36; Se -0.79 2.77 -0.34; As 1.67 1.58 1.91; As -0.41 -1.42 -2.86; As -2.85 1.42 -0.47; As 3.39 -1.06 -0.24; Se 0.37 -1.25 3.49; Se -0.25 0.94 -3.64"}}, "barrier_to_diffusion_eV": {"r²SCAN+rVV10": 0.59, "rev-vdW-DF2": 0.6, "PBE0-D3(BJ)": 0.53, "r²SCAN": 0.58}, "the_step_across_that_top_in_r²SCAN+rVV10": {"gas's_move_Å": 1.8, "film's_largest_move_Å": 0.5, "smallest_ring_found_that_the_gas_passes_through": "our search found none, but can miss a large one", "top_above_the_minima_on_its_two_sides,_at_the_relaxations'_settings_eV": [0.05, 0.04]}}, "cell 2": {"search": "The potential tried 75 windows and relaxed 121 hops among 92 sites, in 67,815 force calls. The path repeats after 19.9 Å. DFT was run at 6 of its 16 tops, and at 10 of rival paths.", "highest_top": {"energy_above_the_free_gas_eV": {"r²SCAN+rVV10": 0.53, "rev-vdW-DF2": 0.45, "PBE0-D3(BJ)": 0.41, "r²SCAN": 0.63}, "r²SCAN+rVV10": {"it_is": "a converged saddle", "zero-point_energy_above_the_free_gas's_eV": 0.09, "gas's_wavenumbers_per_cm": [200, 330, 440, 570, 4270], "gas's_bonds_Å": [0.748], "nearest_contacts_Å": "H···Se 2.59, H···As 2.66, H···Se 2.71, H···Se 2.80, H···Se 2.90, H···As 2.92", "gas's_Bader_charge": -0.04, "from_its_centre_to_the_untouched_film's_nearest_atom_Å": 2.2, "film's_largest_move_Å": "Se 0.75", "film's_strain_energy_eV": 0.29, "film's_bonds_changed": "none", "gas's_atoms_from_its_centre_Å": "H 0.07 -0.28 0.23; H -0.07 0.28 -0.23", "film's_atoms_within_4_Å_of_that_centre": "As -1.79 -0.84 -1.91; Se 1.18 1.78 1.94; Se 1.96 -1.70 1.31; Se -2.02 2.11 0.18; As -1.80 0.75 2.22; Se 0.29 -0.48 -2.91; As 1.23 3.33 -1.35; As 2.65 0.06 2.82; Se -1.32 -3.41 1.40"}}, "barrier_to_diffusion_eV": {"r²SCAN+rVV10": 0.61, "rev-vdW-DF2": 0.52, "PBE0-D3(BJ)": 0.53, "r²SCAN": 0.61}, "the_step_across_that_top_in_r²SCAN+rVV10": {"gas's_move_Å": 3.0, "film's_largest_move_Å": 1.3, "smallest_ring_found_that_the_gas_passes_through": "our search found none, but can miss a large one", "top_above_the_minima_on_its_two_sides,_at_the_relaxations'_settings_eV": [0.09, 0.43]}}, "cell 3": {"search": "The potential tried 87 windows and relaxed 78 hops among 66 sites, in 53,092 force calls. The path repeats after 14.1 Å. DFT was run at 4 of its 8 tops, and at 8 of rival paths.", "highest_top": {"energy_above_the_free_gas_eV": {"r²SCAN+rVV10": 0.54, "rev-vdW-DF2": 0.5, "PBE0-D3(BJ)": 0.39, "r²SCAN": 0.63}, "r²SCAN+rVV10": {"zero-point_energy_above_the_free_gas's_eV": 0.1, "gas's_wavenumbers_per_cm": [270, 320, 420, 640, 4300], "gas's_bonds_Å": [0.746], "nearest_contacts_Å": "H···Se 2.56, H···Se 2.62, H···Se 2.64, H···Se 2.77, H···Se 2.90, H···As 3.14", "gas's_Bader_charge": -0.03, "from_its_centre_to_the_untouched_film's_nearest_atom_Å": 1.98, "film's_largest_move_Å": "Se 0.67", "film's_strain_energy_eV": 0.22, "film's_bonds_changed": "none", "gas's_atoms_from_its_centre_Å": "H 0.10 0.34 -0.11; H -0.10 -0.34 0.11", "film's_atoms_within_4_Å_of_that_centre": "Se -2.00 -0.08 -1.67; Se 1.72 -2.11 0.38; Se 2.09 1.42 1.24; Se -2.16 -0.14 1.95; Se -1.07 2.94 0.41; As -2.87 1.31 0.14"}}, "barrier_to_diffusion_eV": {"r²SCAN+rVV10": 0.59, "rev-vdW-DF2": 0.53, "PBE0-D3(BJ)": 0.53, "r²SCAN": 0.59}, "the_step_across_that_top_in_r²SCAN+rVV10": {"gas's_move_Å": 5.2, "film's_largest_move_Å": 1.0, "smallest_ring_found_that_the_gas_passes_through": "our search found none, but can miss a large one", "top_above_the_minima_on_its_two_sides,_at_the_relaxations'_settings_eV": [0.5, 0.29]}}, "cell 4": {"search": "The potential tried 74 windows and relaxed 118 hops among 105 sites, in 65,364 force calls. The path repeats after 14.6 Å. DFT was run at 2 of its 8 tops, and at 14 of rival paths.", "highest_top": {"energy_above_the_free_gas_eV": {"r²SCAN+rVV10": 0.45, "rev-vdW-DF2": 0.45, "PBE0-D3(BJ)": 0.29, "r²SCAN": 0.54}, "r²SCAN+rVV10": {"it_is": "the highest of a few structures that were relaxed across the path, as no saddle converged near the proposed one", "zero-point_energy_above_the_free_gas's_eV": 0.09, "gas's_wavenumbers_per_cm": [240, 310, 480, 550, 4260], "gas's_bonds_Å": [0.749], "nearest_contacts_Å": "H···Se 2.46, H···As 2.58, H···Se 2.61, H···Se 2.91, H···Se 3.21, H···Se 3.49", "gas's_Bader_charge": -0.03, "from_its_centre_to_the_untouched_film's_nearest_atom_Å": 2.39, "film's_largest_move_Å": "Se 0.53", "film's_strain_energy_eV": 0.21, "film's_bonds_changed": "none", "gas's_atoms_from_its_centre_Å": "H 0.20 0.04 0.31; H -0.20 -0.04 -0.31", "film's_atoms_within_4_Å_of_that_centre": "As 2.43 -0.84 -0.63; Se -0.30 -1.06 2.46; Se -1.84 1.67 -1.41; Se 1.15 -0.92 -2.73; Se -1.89 -1.89 -2.31; Se 1.90 -3.01 0.23; Se -3.52 -1.12 0.41; As 1.67 -2.48 2.62"}}, "barrier_to_diffusion_eV": {"r²SCAN+rVV10": 0.57, "rev-vdW-DF2": 0.56, "PBE0-D3(BJ)": 0.45, "r²SCAN": 0.57}, "the_step_across_that_top_in_r²SCAN+rVV10": {"gas's_move_Å": 4.1, "film's_largest_move_Å": 0.3, "smallest_ring_found_that_the_gas_passes_through": "our search found none, but can miss a large one", "top_above_the_minima_on_its_two_sides,_at_the_relaxations'_settings_eV": [0.54, 0.1]}}, "cell 5": {"search": "The potential tried 75 windows and relaxed 68 hops among 67 sites, in 35,500 force calls. The path repeats after 14.7 Å. DFT was run at 5 of its 12 tops, and at 6 of rival paths.", "highest_top": {"energy_above_the_free_gas_eV": {"r²SCAN+rVV10": 0.29, "rev-vdW-DF2": 0.29, "PBE0-D3(BJ)": 0.18, "r²SCAN": 0.38}, "r²SCAN+rVV10": {"it_is": "a converged saddle", "zero-point_energy_above_the_free_gas's_eV": 0.07, "gas's_wavenumbers_per_cm": [270, 280, 340, 470, 4230], "gas's_bonds_Å": [0.751], "nearest_contacts_Å": "H···Se 2.63, H···As 2.65, H···Se 2.83, H···Se 3.11, H···As 3.17, H···Se 3.42", "gas's_Bader_charge": -0.04, "from_its_centre_to_the_untouched_film's_nearest_atom_Å": 1.52, "film's_largest_move_Å": "Se 1.53", "film's_strain_energy_eV": 0.26, "film's_bonds_changed": "none", "gas's_atoms_from_its_centre_Å": "H 0.28 0.07 0.24; H -0.28 -0.07 -0.24", "film's_atoms_within_4_Å_of_that_centre": "Se -0.23 2.67 1.24; As 1.56 -0.35 2.52; Se -1.71 -0.87 -2.30; As 1.36 -2.67 -1.02; Se 3.06 -1.02 -0.64; Se -3.34 1.15 0.65; As 1.65 2.09 2.64; Se 1.55 0.45 -3.46; As -1.64 -3.48 0.65"}}, "barrier_to_diffusion_eV": {"r²SCAN+rVV10": 0.38, "rev-vdW-DF2": 0.38, "PBE0-D3(BJ)": 0.32, "r²SCAN": 0.39}, "the_step_across_that_top_in_r²SCAN+rVV10": {"gas's_move_Å": 3.0, "film's_largest_move_Å": 1.1, "smallest_ring_found_that_the_gas_passes_through": "our search found none, but can miss a large one", "top_above_the_minima_on_its_two_sides,_at_the_relaxations'_settings_eV": [0.13, 0.11]}}}, "notes_on_the_results": {"doubts": ["The search in cell 1 stopped at its limit, so a lower path is more likely to have been missed there.", "The search in cell 2 stopped at its limit, so a lower path is more likely to have been missed there.", "The search in cell 4 stopped at its limit, so a lower path is more likely to have been missed there."]}, "run_times": ["r²SCAN+rVV10 relaxation and vibrations of the free gas, in VASP (2 atoms): 198 s on 16 vCPUs (AMD EPYC).", "single points in r²SCAN+rVV10, then rev-vdW-DF2, then r²SCAN, then PBE0-D3(BJ), in VASP, 16 runs (2 to 107 atoms): 162 to 9,705 s each on 16 vCPUs (AMD EPYC, Intel Xeon).", "r²SCAN+rVV10 relaxation of the film alone, in VASP, 11 runs (105 atoms): 511 to 1,605 s each on 16 vCPUs (AMD EPYC, Intel Xeon).", "the search for sites and paths with the learned potential PET-MAD-S 1.6, 5 runs (107 atoms): 5,394 to 9,309 s each on 16 vCPUs (AMD EPYC).", "r²SCAN+rVV10 relaxation of the gas at a site, in VASP, 20 runs (107 atoms): 433 to 1,339 s each on 16 vCPUs (AMD EPYC, Intel Xeon).", "r²SCAN+rVV10 search for the saddle at a top, in VASP, 71 runs (107 atoms): 705 to 11,545 s each on 16 vCPUs (AMD EPYC, Intel Xeon).", "r²SCAN+rVV10 relaxations from both sides of the highest top, in VASP, 5 runs (107 atoms): 1,824 to 3,912 s each on 16 vCPUs (AMD EPYC, Intel Xeon).", "single points in r²SCAN+rVV10, in VASP, 10 runs (105 atoms): 720 to 1,930 s each on 16 vCPUs (AMD EPYC).", "r²SCAN+rVV10 vibrations of the gas in the held film, in VASP, 10 runs (107 atoms): 1,125 to 2,231 s each on 16 vCPUs (AMD EPYC, Intel Xeon)."]}